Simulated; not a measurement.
{"property": "formation energy and charge levels of a defect in a 2D semiconductor or insulator", "host": "monolayer WS₂ (2H)", "formula": "WS2", "defect": "the atoms of CH on a site of S", "symbol": "CH_S", "series": ["Groups on a site of S, in monolayer WS₂, with what is put in changing", "Monolayers with CH on the site of an anion, with the host changing", "CH_S in monolayer WS₂, with the biaxial strain changing"], "method": "Plane-wave PAW DFT in our DFT code, on a free-standing monolayer that repeats only in its plane, with no symmetry and no vibrations. r²SCAN+rVV10 made 69 rough relaxations in a cell of 48 sites at one k-point, from different sites, remade bonds, random moves and net spins, and from the lowest neutral shapes among 120 relaxations in the learned potential PET-MAD and in another. r²SCAN+rVV10 relaxed the lowest few at each charge in the main cell of 108 sites at Γ, and HSE06, which has no dispersion here, relaxed the lowest few of those, and each charge's shape at the next. r²SCAN+rVV10 also tried HSE06's lowest. rev-vdW-DF2 relaxed only r²SCAN+rVV10's lowest, or failing that HSE06's. Each of these three functionals has its own lattice, which is held. Forces were brought under 0.025 eV/Å. The charges from −2 to +2 were tried. The screened hybrid is a single point on HSE06's structure. It is r²SCAN with a share of exact exchange that follows the sheet's calculated screening, from 7% at short range to 100% at long range. Spin–orbit coupling is only in the values that name it, which are single points with any moment along the normal. Each listed charge's lowest state in the main cell was tested by our DFT code's search for lower electronic states. A charged cell is corrected to a lone defect by our own form of the dielectric-slab correction (after Komsa and others, Phys. Rev. X 4, 031044), with r²SCAN+rVV10's static polarisabilities and the far atoms' potentials. The large cell has 243 sites.", "lab_check_and_known_error": "This kind missed its lab check for levels, sites and ionisation energies, and passed it for the type of doping. The levels were measured by tunnelling in Mo and W dichalcogenides on substrates, while these sheets are free, and are themselves uncertain by 0.1 to 0.35 eV. With spin–orbit shifts added, HSE06's one-electron levels missed 21 measured depths by 0.30 eV on average (14% of the gap, against a mark of 10%), mostly by being shallower, and ordered 87% of clearly different pairs rightly. Its charge transition levels missed 12 by 0.29 eV (15%), the screened hybrid's by 0.27 (14%), and both ordered only 55% rightly. HSE06 had the measured type of doping in 24 of 26 cases, and the site, shape or spin in 10 of 14, some of them measured on thicker crystals, and two hosts' ionisation energies missed by 3% on average. Before doubtful measurements were set aside those were 25 of 29, 10 of 15 and, for three hosts, 6%. No formation energy was checked against a measurement. In r²SCAN+rVV10, and mostly in Mo and W dichalcogenides, a cell about twice as large moved formation energies and levels by 0.02 eV on average (under 1% of the mean energy or gap), though a shallow carrier's can move by 0.2. In that functional VASP repeated 49 formation energies to 0.02 eV on average (0.7% of their mean size), and 99 levels to under 0.01 eV (0.3% of the gap). In 59 cases from across this kind, a search with three times the starts found an HSE06 state that was over 0.1 eV lower (4% of a typical gap) at 10 of 195 charges, by up to 0.85 eV, though at none in a Mo or W dichalcogenide.", "definitions": "A defect counts as named while its guests stay near their sites and no other atom leaves its own by most of a bond. Other defects of the same atoms, such as swaps, weren't searched in full. Charge transition levels are thermodynamic, between the lowest shapes and spins found at each charge, and include the weakly screened energy of charging a sheet in vacuum. Of the band gaps, only the screened hybrid's and G₀W₀'s have that energy too, so a level just beyond another method's edge (a negative depth) can be inside a free sheet's gap. The screened hybrid's depths can be a few tenths of an eV too large, as its gap is mostly wider than G₀W₀'s and lacks spin–orbit coupling. A substrate or a dielectric would narrow the gap, and make donors and acceptors shallower. A carrier spreads over the cell if its mean weight on the outer half of the atoms is over 60% of that on all. A charge that is only such a carrier isn't counted, and a method that doesn't hold a charge has no value for its levels. A defect that is positive at mid-gap acts as a donor, and one that is negative as an acceptor, while a neutral one may still be a deep trap. There two charges are given where a level lies within 0.1 eV, and a neutral defect's spread carrier counts as given up. The screening length is 2π times the in-plane polarisability. One-electron levels are Kohn–Sham eigenvalues above that method's valence band, aligned by the far atoms with no charge correction. They're among the ten bands on either side of the last filled one, less those that spread over the cell. Without spin or spin–orbit coupling each holds two electrons. HSE06's solid reservoirs have r²SCAN+rVV10's cells, which are scaled to its own minimum unless they hold layers, chains or molecules. In a limit that is rich in one of the host's elements, the monolayer sets the other's, and no further compound is considered. A method in which the monolayer is unstable against its elements has no such limits. Heights count from the bent sheet, and nearest atoms are in Å from the defect's middle, with z along the normal. Moments are Hirshfeld's. A small v is a vacancy.", "notes": ["At the charge +2, r²SCAN+rVV10 didn't hold a further hole at the defect.", "At the charge +1, HSE06 didn't hold a further hole at the defect.", "At the charge -2, r²SCAN+rVV10 didn't hold a further electron at the defect."], "host_values": {"lattice_constants_Å": {"HSE06": [3.159], "r²SCAN+rVV10": [3.17], "rev-vdW-DF2": [3.173]}, "bonds_in_HSE06_Å": {"W–S": [2.4]}, "band_gap_eV": {"HSE06": 2.36, "screened hybrid": 2.93, "r²SCAN+rVV10": 1.97, "rev-vdW-DF2": 1.86, "r²SCAN+rVV10 with spin–orbit coupling": 1.71, "G₀W₀ from r²SCAN, on HSE06's structure": 2.7}, "valence_band_from_the_vacuum_eV": {"HSE06": -6.11, "screened hybrid": -6.43, "r²SCAN+rVV10": -5.95, "rev-vdW-DF2": -5.93, "r²SCAN+rVV10 with spin–orbit coupling": -5.72}, "static_screening_length_in_r²SCAN+rVV10_Å": 37.7, "formation_energy_eV_per_formula_unit": {"HSE06": -2.74, "r²SCAN+rVV10": -2.55, "rev-vdW-DF2": -2.49}}, "formation_energy_when_neutral_eV": {"caution": "Some of these results are doubtful; see the notes after them.", "from graphite, H₂ gas and α-S": {"HSE06": 2.71, "r²SCAN+rVV10": 2.56, "rev-vdW-DF2": 2.48, "r²SCAN+rVV10 in the large cell": 2.6}, "on the two limits": "They are lower bounds, since a guest's own compounds with the host's elements may form first, which can raise them by several eV.", "W-rich, with C from graphite and H from H₂ gas": {"HSE06": 1.34, "r²SCAN+rVV10": 1.29, "rev-vdW-DF2": 1.24}, "S-rich, with C from graphite and H from H₂ gas": {"HSE06": 2.71, "r²SCAN+rVV10": 2.56, "rev-vdW-DF2": 2.48}, "notes_on_the_results": {"caution": ["In r²SCAN+rVV10 and rev-vdW-DF2 a carrier spreads over the cell, unlike in HSE06."]}}, "charge_with_the_Fermi_level_at_mid_gap": {"HSE06": "-1", "screened hybrid": "-1", "r²SCAN+rVV10": "-1", "rev-vdW-DF2": "-1"}, "charges_stable_within_the_gap": {"HSE06": [0, -1], "screened hybrid": [0, -1]}, "charge_transition_levels": [{"transition": "(0/-1)", "caution": "Some of these results are doubtful; see the notes after them.", "from_the_vacuum_eV": {"HSE06": -5.54, "screened hybrid": -5.52, "r²SCAN+rVV10": -5.44, "rev-vdW-DF2": -5.44, "r²SCAN+rVV10 with spin–orbit coupling": -5.28, "r²SCAN+rVV10 in the large cell": -5.49}, "above_the_valence_band_eV": {"HSE06": 0.58, "screened hybrid": 0.91, "r²SCAN+rVV10": 0.51, "rev-vdW-DF2": 0.49, "r²SCAN+rVV10 with spin–orbit coupling": 0.44, "r²SCAN+rVV10 in the large cell": 0.46}, "below_the_conduction_band_eV": {"HSE06": 1.78, "screened hybrid": 2.02, "r²SCAN+rVV10": 1.46, "rev-vdW-DF2": 1.38, "r²SCAN+rVV10 with spin–orbit coupling": 1.27, "r²SCAN+rVV10 in the large cell": 1.51}, "notes_on_the_results": {"caution": ["In r²SCAN+rVV10, rev-vdW-DF2 and r²SCAN+rVV10 with spin–orbit coupling a carrier spreads over the cell, unlike in HSE06."]}}], "agreement_of_the_methods": "HSE06, r²SCAN+rVV10 and rev-vdW-DF2 agree on the sign of the formation energy from the elements, and span 0.23 eV, or 8% of the largest. HSE06, screened hybrid, r²SCAN+rVV10 and rev-vdW-DF2 agree on its charge at mid-gap. From the vacuum, the 4 functionals' (0/-1) levels span 0.10 eV, or 4% of HSE06's gap.", "states": [{"charge": 0, "method": "HSE06", "net_spin_μB": 1, "structure": "One C lies 0.45 Å inwards from a site of S, with 1 H at 1.09 Å and 3 W at 2.11 (×2) and 2.13 Å. One H lies 0.63 Å outwards and 0.05 Å sideways from a site of S, with 1 C at 1.09 Å.", "largest_moments_μB": ["W 0.13", "W 0.12", "W 0.11", "W 0.08"], "Bader_charges_e": ["C -0.99", "H +0.06"], "one_electron_levels_in_the_gap_eV": {"HSE06": ["0.36: down, empty, 65% on W, 29% on S"], "r²SCAN+rVV10 with spin–orbit coupling": []}, "nearest_atoms": ["C 0.01 0.00 1.05", "H -0.01 0.00 2.14", "W 0.06 -1.77 -0.09", "W -1.50 0.94 -0.09", "W 1.57 0.91 -0.09", "S 0.03 0.02 -1.70", "S -3.06 0.02 1.50", "S -1.51 -2.66 1.50", "S 3.12 0.02 1.50", "S 1.58 2.70 1.50", "S -1.52 2.71 1.51", "S 1.59 -2.67 1.51"]}, {"charge": -1, "method": "HSE06", "net_spin_μB": 0, "structure": "One C lies 0.45 Å inwards from a site of S, with 1 H at 1.09 Å and 3 W at 2.11 Å. One H lies 0.64 Å outwards from a site of S, with 1 C at 1.09 Å.", "Bader_charges_e": ["C -0.99", "H +0.04"], "one_electron_levels_in_the_gap_eV": {"HSE06": ["0.01: filled, 57% on W, 41% on S"], "r²SCAN+rVV10 with spin–orbit coupling": []}, "charge_correction_eV": 0.78, "nearest_atoms": ["C 0.00 0.00 1.05", "H 0.00 0.00 2.14", "W 0.00 -1.77 -0.09", "W 1.54 0.89 -0.09", "W -1.53 0.89 -0.09", "S 0.00 0.00 -1.71", "S -1.55 2.68 1.50", "S 1.55 -2.68 1.50", "S 3.10 0.00 1.50", "S 1.55 2.68 1.50", "S -3.09 0.00 1.50", "S -1.54 -2.68 1.50"]}], "lowest_neutral_shapes_of_the_search": [{"method": "r²SCAN+rVV10, roughly, in the small cell", "above_the_lowest_eV": 0.0, "net_spin_μB": 1, "structure": "One C lies 0.45 Å inwards from a site of S, with 1 H at 1.09 Å and 3 W at 2.11 (×2) and 2.14 Å. One H lies 0.63 Å outwards and 0.07 Å sideways from a site of S, with 1 C at 1.09 Å."}, {"method": "r²SCAN+rVV10, roughly, in the small cell", "above_the_lowest_eV": 2.04, "net_spin_μB": 1, "structure": "One C lies 0.54 Å inwards from a site of S, with 3 W at 2.04 and 2.08 (×2) Å. One H lies 0.11 Å from the sheet's middle plane, in a hollow, with 3 W at 1.83 (×2) and 1.85 Å."}, {"method": "r²SCAN+rVV10, roughly, in the small cell", "above_the_lowest_eV": 2.27, "net_spin_μB": 1, "structure": "One C lies 0.55 Å inwards from a site of S, with 3 W at 2.05 Å. One H lies 1.25 Å beyond the sheet's outer plane of atoms, in line with a site of S along the normal, with 1 S at 1.36 Å."}], "run_times": ["r²SCAN+rVV10 single point in our DFT code (48 atoms): 13 s on 4 vCPUs (AMD EPYC).", "r²SCAN+rVV10 rough relaxations of the search, up to eight in turn, in our DFT code, 14 runs (49 atoms): 43 to 1,753 s each on 4 vCPUs (AMD EPYC, Intel Xeon).", "relaxations with a learned potential, and not DFT (49 atoms): 7 s on one shared H100.", "relaxations with the learned potential PET-MAD, and not DFT (49 atoms): 157 s on 16 vCPUs (AMD EPYC).", "r²SCAN+rVV10 single point in our DFT code, 4 runs (108 to 109 atoms): 25 to 65 s each on 16 vCPUs (AMD EPYC).", "r²SCAN+rVV10 relaxation in our DFT code, 6 runs (109 atoms): 42 to 471 s each on 16 vCPUs (AMD EPYC, Intel Xeon).", "HSE06 single point in our DFT code (108 atoms): 15 s on one H200.", "HSE06 relaxation in our DFT code, 4 runs (109 atoms): 13 to 26 s each on one H200.", "HSE06 search for a lower electronic state in our DFT code, 2 runs (109 atoms): 46 to 52 s each on one H200.", "r²SCAN+rVV10 search for a lower electronic state in our DFT code, 2 runs (109 atoms): 172 to 244 s each on 16 vCPUs (AMD EPYC).", "screened hybrid single point in our DFT code (108 atoms): 26 s on one H100.", "screened hybrid single point with a search for a lower electronic state in our DFT code, 2 runs (109 atoms): 49 to 117 s each on one H200.", "rev-vdW-DF2 single point in our DFT code (108 atoms): 22 s on 16 vCPUs (AMD EPYC).", "rev-vdW-DF2 relaxation with a search for a lower electronic state in our DFT code, 2 runs (109 atoms): 49 to 190 s each on 16 vCPUs (AMD EPYC).", "r²SCAN+rVV10 spin–orbit single point in our DFT code (108 atoms): 12 s on one H200.", "r²SCAN+rVV10 spin–orbit single point with a search for a lower electronic state in our DFT code, 2 runs (109 atoms): 21 to 36 s each on one H200.", "r²SCAN+rVV10 single point in our DFT code (243 atoms): 13 s on one H200.", "r²SCAN+rVV10 relaxation in our DFT code, 2 runs (244 atoms): 23 to 30 s each on one H200."]}